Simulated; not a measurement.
{"capacitor": "A film of tetragonal (P4mm) KNbO₃ (001), 17 cation planes thick, ending in KO, at the polar bulk's lattice, between TiN(001) electrodes", "model": "It's a periodic stack at 0 K, which starts as one domain with abrupt, coherent interfaces, though the search may move their outermost anions. One slab of the electrode joins the film's top to the next image's bottom, which shorts the capacitor. The cell's area is 15.8 Å², each plane has 1 of the film's cations, and the electrodes are strained onto it. All but three planes at each face of the film move sideways as one, so in its middle the octahedra can't tilt, nor the film polarise in its plane. Each electrode is centred on the fourfold axis of a simple perovskite's cell, and the stack is held to whatever symmetry it has.", "method": "Plane-wave PAW DFT in VASP 6.6.1 at 520 eV, with 6 irreducible k-points, Gaussian smearing of 0.15 eV and no spin. For each face the learned potential PET-MAD proposed structures, from the registries that keep a simple perovskite's fourfold axis, at one orientation of the electrode. The whole stack's atoms and its third cell vector were then relaxed in r²SCAN+rVV10, with PET-MAD proposing the steps. Every other method is a single point on that structure. A barrier is the distance from the Fermi level to the film's band edge, extrapolated to its outermost cations along the straight line of the electrostatic potential at its middle's atoms, whose slope is the field. In a polar (001) fluorite that line is fitted with a tail from each face, which falls to 31% a plane, so its field is the one that the middle would have without the faces' distortions. r²SCAN+rVV10's edges are those of a crystal that repeats the film's middle, on a Γ-centred mesh and without spin–orbit coupling. Each other method's edges are those, moved by its difference from r²SCAN+rVV10 in the bulk. r²SCAN+rVV10, PBEsol, LDA and RPBE, whose gaps are too small, are each self-consistent in the whole stack, as is TASK, whose gap is wider. The values with HSE06's edges keep r²SCAN+rVV10's potential and Fermi level in the stack. The polarisation is the Berry phase of the crystal that repeats the middle, and the displacement field adds the electrons' response to the film's field, by PBEsol's optical permittivity. A layer's offset is null where it lacks a fifth or more of the bulk's anions. A contact is a pair within 1.2 times the sum of its covalent radii, and isn't a bond where anions lie between two metals.", "known_errors": "These ideal interfaces miss our marks against measured ones, which are rough, oxidised and full of defects. Our 52 barriers with HSE06's edges are a mean of 0.6 eV (28%) off, counting three that we couldn't calculate as wholly wrong, and their changes between electrodes 0.47 eV (94%), with 71% of signs right. In GaN the Fermi level always came out too near the valence band, by up to 1.2 eV. In our own tests, HSE06 in the whole stack differed from its edges alone by a mean of 0.15 eV, and by up to 0.7 (25%). An electrode twice as thick moved two stacks' barriers by up to 0.07 eV (3%), and Quantum ESPRESSO matched VASP's PBEsol barriers to a mean of 0.01 eV (under 1%). The barriers' changes on switching also miss our mark. Eight are a mean of 0.7 eV (130%) from measured ones, which is worse than guessing no change. SrRuO₃'s screening length on BaTiO₃ is 2.1 and 3.4 times two measured ones. An electrode twice as thick moved two stacks' changes by 0.05 eV (14 and 10%). Faces of nearly the same energy can have very different barriers, and the search can miss a lower one. Between HfO₂, Hf₀.₅Zr₀.₅O₂ and ZrO₂ on one electrode, beyond the usual shift between those films, 30% of the barriers differed by over 0.25 eV (14% of their mean), and the worst by 2.5 eV, which can reverse the change on switching. So such a difference may come from the face that was found, and not from the film or electrode.", "numerical_checks": "The relaxation took 32 DFT points, and left a largest force of 0.003 eV/Å. A single point with spin kept some moments, but changed the energy by under 0.005 eV a cell, which is too little to tell whether the stack is magnetic. A finer k-mesh moves PBEsol's barriers by up to 0.059 eV (3.8% of its gap), and the voltage across the film from -0.018 to -0.015 V.", "doubts": ["The electrode is strained by up to 6.0%.", "Some of these results are doubtful; see the notes after them."], "the_film's_bulk": {"lattice": "stress-free", "atoms_in_its_cell": 5, "that_cell's_r²SCAN+rVV10_edges_A": [3.97, 3.97, 4.063], "angles_deg": [90.0, 90.0, 90.0], "gaps_eV": {"r²SCAN+rVV10": 1.98, "PBEsol": 1.55, "LDA": 1.53, "RPBE": 1.64, "TASK": 2.44, "HSE06": 2.91}, "the_polar_phase's_r²SCAN+rVV10_polarisation_across_the_film_uC_per_cm2": 37.8, "its_PBEsol_optical_permittivity": 5.02}, "the_electrodes": {"crystal": "rock-salt TiN", "face": "TiN(001)", "r²SCAN+rVV10_bulk_a_b_c_A": [4.222, 4.222, 4.222], "principal_strains_to_fit_the_film_percent": [-6.0, -6.0], "atomic_planes": 5, "atoms_in_its_first_plane": {"Ti": 2, "N": 2}}, "polarised_upwards": {"outcome": "Its polar displacements reverse part of the way across, and point inwards on both sides, so its polarisation and field are only means over two opposed domains.", "between_the_outermost_cation_planes_A": 31.96, "barriers_at_the_bottom_and_top_eV": {"HSE06's edges on r²SCAN+rVV10's line-up": {"for_electrons": [-0.26, -0.28], "for_holes": [3.11, 3.13]}, "r²SCAN+rVV10": {"for_electrons": [-0.49, -0.5], "for_holes": [2.41, 2.43]}, "PBEsol": {"for_electrons": [-0.52, -0.53], "for_holes": [2.01, 2.03]}, "LDA": {"for_electrons": [-0.52, -0.54], "for_holes": [1.99, 2.01]}, "RPBE": {"for_electrons": [-0.5, -0.52], "for_holes": [2.09, 2.11]}, "TASK": {"for_electrons": [-0.46, -0.48], "for_holes": [2.85, 2.86]}, "PBEsol_on_a_finer_k-mesh": {"for_electrons": [-0.46, -0.48], "for_holes": [1.95, 1.97]}}, "r²SCAN+rVV10_in_the_middle": {"upward_polarisation_of_its_structure_at_no_field_uC_per_cm2": -0.8, "upward_displacement_field_uC_per_cm2": -0.9, "strain_across_the_film_percent": -0.9}, "r²SCAN+rVV10_cation_planes_from_the_bottom": {"height_A": [0.0, 1.94, 3.91, 6.0, 7.96, 10.02, 11.98, 13.99, 15.97, 17.95, 19.96, 21.93, 23.99, 25.95, 28.04, 30.02, 31.96], "cations'_offset_above_their_layer's_anions_A": [0.38, 0.19, 0.13, 0.16, 0.09, 0.11, 0.05, 0.04, 0.0, -0.04, -0.06, -0.12, -0.09, -0.16, -0.13, -0.19, -0.39], "that_offset_in_the_bulk_A": [0.11, 0.16, 0.11, 0.16, 0.11, 0.16, 0.11, 0.16, 0.11, 0.16, 0.11, 0.16, 0.11, 0.16, 0.11, 0.16, 0.11], "states_at_the_Fermi_level_per_eV_and_cation": [0.016, 0.53, 0.006, 0.47, 0.0071, 0.64, 0.01, 0.93, 0.012, 0.91, 0.01, 0.62, 0.0069, 0.46, 0.0059, 0.53, 0.015], "cations'_mean_Bader_charge_e": [0.8, 2.77, 0.83, 2.82, 0.83, 2.82, 0.83, 2.8, 0.83, 2.81, 0.83, 2.82, 0.83, 2.82, 0.83, 2.77, 0.8]}, "r²SCAN+rVV10_interfaces": {"bottom": {"outermost_cations_to_the_electrode's_first_plane_A": 2.66, "that_plane's_buckling_A": 0.88, "outermost_non-metals'_heights_beyond_those_cations_A": {"O": [0.38]}, "contacts_from_the_film_to_the_electrode": [{"pair": "O–Ti", "per_nm2": 6.3, "shortest_and_mean_A": [1.76, 1.76]}, {"pair": "K–Ti", "per_nm2": 31.7, "shortest_and_mean_A": [3.03, 3.43]}], "Bader_charge_of_the_electrode's_nearer_half_e_per_nm2": 3.05, "outermost_non-metals'_mean_Bader_charges_e": {"O": -1.21}, "search": "Of 4 structures relaxed on PET-MAD, no other was distinct and low enough to try in DFT."}, "top": {"outermost_cations_to_the_electrode's_first_plane_A": 2.67, "that_plane's_buckling_A": 0.89, "outermost_non-metals'_heights_beyond_those_cations_A": {"O": [0.39]}, "contacts_from_the_film_to_the_electrode": [{"pair": "O–Ti", "per_nm2": 6.3, "shortest_and_mean_A": [1.76, 1.76]}, {"pair": "K–Ti", "per_nm2": 31.7, "shortest_and_mean_A": [3.04, 3.44]}], "Bader_charge_of_the_electrode's_nearer_half_e_per_nm2": 3.02, "outermost_non-metals'_mean_Bader_charges_e": {"O": -1.21}, "search": "Of 4 structures relaxed on PET-MAD, no other was distinct and low enough to try in DFT."}}, "r²SCAN+rVV10_structure": {"formula": "K9O25Nb8Ti10N10", "cell_A": [[3.97, 0.0, 0.0], [0.0, 3.97, 0.0], [0.0, 0.0, 46.356]], "atoms_x_y_z_A": "N 1.98 1.98 -5.07; N 0.00 0.00 -5.05; Ti 0.00 1.98 -4.95; Ti 1.98 0.00 -4.95; Ti 0.00 0.00 -3.03; N 0.00 1.98 -2.74; N 1.98 0.00 -2.74; Ti 1.98 1.98 -2.14; O 1.98 1.98 -0.38; K 0.00 0.00 0.00; O 1.98 0.00 1.75; O 0.00 1.98 1.75; Nb 1.98 1.98 1.94; O 1.98 1.98 3.79; K 0.00 0.00 3.91; O 1.98 0.00 5.84; O 0.00 1.98 5.84; Nb 1.98 1.98 6.00; O 1.98 1.98 7.87; K 0.00 0.00 7.96; O 1.98 0.00 9.91; O 0.00 1.98 9.91; Nb 1.98 1.98 10.02; O 1.98 1.98 11.93; K 0.00 0.00 11.98; O 1.98 0.00 13.96; O 0.00 1.98 13.96; Nb 1.98 1.98 13.99; K 0.00 0.00 15.97; O 1.98 1.98 15.97; Nb 1.98 1.98 17.95; O 1.98 0.00 17.99; O 0.00 1.98 17.99; K 0.00 0.00 19.96; O 1.98 1.98 20.02; Nb 1.98 1.98 21.93; O 1.98 0.00 22.04; O 0.00 1.98 22.04; K 0.00 0.00 23.99; O 1.98 1.98 24.08; Nb 1.98 1.98 25.95; O 1.98 0.00 26.11; O 0.00 1.98 26.11; K 0.00 0.00 28.04; O 1.98 1.98 28.17; Nb 1.98 1.98 30.02; O 1.98 0.00 30.21; O 0.00 1.98 30.21; K 0.00 0.00 31.96; O 1.98 1.98 32.35; Ti 1.98 1.98 34.11; N 0.00 1.98 34.72; N 1.98 0.00 34.72; Ti 0.00 0.00 35.00; Ti 0.00 1.98 36.92; Ti 1.98 0.00 36.92; N 0.00 0.00 37.03; N 1.98 1.98 37.05; Ti 0.00 0.00 39.17; N 0.00 1.98 39.17; Ti 1.98 1.98 39.17; N 1.98 0.00 39.17"}}, "notes_on_the_results": {"doubts": ["In this stack, the film didn't keep its starting state throughout. Its polar displacements reverse part of the way across, and point inwards on both sides, so its polarisation and field are only means over two opposed domains.", "In this stack, in r²SCAN+rVV10 a band edge at a face is past the Fermi level, so carriers have spilled into the film and fill its middle. ", "In this stack, the potential in the film's middle strays 0.14 eV (rms) from a straight line, so its field and barriers are rough."]}, "run_times": ["r²SCAN+rVV10 relaxation of the film's bulk crystal in VASP (5 atoms): 540 s on 32 vCPUs (AMD EPYC).", "r²SCAN+rVV10, PBEsol, LDA, RPBE, TASK band edges of the film's bulk crystal in VASP (5 atoms): 44 s on 32 vCPUs (AMD EPYC).", "HSE06 band edges of the film's bulk crystal in VASP (5 atoms): 736 s on 32 vCPUs (AMD EPYC).", "r²SCAN+rVV10 Berry phases and PBEsol optical permittivity of the film's bulk crystal in VASP (5 atoms): 486 s on 32 vCPUs (AMD EPYC).", "r²SCAN+rVV10 relaxation of an electrode's bulk crystal in VASP (8 atoms): 752 s on 16 vCPUs (AMD EPYC).", "search for an interface's structure with the learned potential PET-MAD, 2 runs (37 atoms): 27 to 45 s each on 8 vCPUs (AMD EPYC, Intel Xeon).", "first relaxation of a capacitor with the learned potential PET-MAD (62 atoms): 13 s on 8 vCPUs (AMD EPYC).", "r²SCAN+rVV10 relaxation of a capacitor in VASP, with steps from PET-MAD, 4 runs (62 atoms): 951 to 3,175 s each on 32 vCPUs (AMD EPYC, Intel Xeon).", "r²SCAN+rVV10 single point of a capacitor in VASP, with Bader charges by critic2, 3 runs (62 atoms): 456 to 502 s each on 32 vCPUs (AMD EPYC).", "PBEsol, LDA, RPBE single points of a capacitor in VASP (62 atoms): 481 s on 32 vCPUs (Intel Xeon).", "PBEsol single point of a capacitor in VASP (62 atoms): 241 s on 32 vCPUs (Intel Xeon).", "r²SCAN+rVV10 single point of a capacitor with spin in VASP (62 atoms): 827 s on 32 vCPUs (AMD EPYC).", "TASK single point of a capacitor in VASP (62 atoms): 493 s on 32 vCPUs (AMD EPYC).", "r²SCAN+rVV10 band edges and Berry phase of a crystal that repeats the film's middle in VASP (5 atoms): 107 s on 32 vCPUs (Intel Xeon)."]}